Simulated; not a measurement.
{"step": "MoO2Cl2* → MoO2Cl* + Cl*", "covered_by": "O*, 7 in the cell, or 6.2 a nm²", "face": "Mo(110)", "about": "Part of a network of reactions for the thermal atomic layer deposition of Mo on itself. The slab was cut from the crystal at rev-vdW-DF2's lattice (a = 3.149 Å), and is 6.7 Å thick, with its lowest 50% of atoms held. In rev-vdW-DF2's tests of this slab with Cl, CO and an adatom, a finer k-mesh than the energies' moved an energy of adsorption by up to 0.03 eV (1.5%), a wider cell (where the site was the same) by 0.02 eV (0.8%), and more held layers by 0.02 eV (0.9%), where the percentages are of those energies' mean size. ", "method": "Plane-wave PAW DFT in our DFT code. rev-vdW-DF2 made the structures and vibrations, from starts that learned potentials proposed, and r²SCAN+rVV10, optB88-vdW and RPBE are single points on those structures. optB88-vdW is close kin to rev-vdW-DF2, so their agreement shows little. RPBE has no dispersion, so it binds large fragments too weakly, to the slab and to each other. A star marks what is adsorbed. Energies are electronic, with no zero-point energy unless they say so. PET-MAD ran with D3 dispersion. The slab is Mo64, with its lowest 32 atoms held, in a cell of 1.12 nm² by 22.5 Å, with a dipole correction. Its k-mesh is 2×2 shifted for structures and 3×3 for energies, which are extrapolated from a Gaussian smearing of 0.2 eV. Each energy had a search for lower electronic states. rev-vdW-DF2's also tested for a magnet, and the other methods have spin only where it found one. In a bond or a structure the slab's atoms are marked (s) and the layer's (l), and z is from the slab's highest atom under the layer alone. Atoms count as bonded within 1.22 times the sum of their covalent radii plus 0.1 Å, and hollows of different stacking aren't told apart. Wavenumbers are with the slab held still, so by the reduced mass the stretch of a bond to one of its atoms is too low, by up to about half where that atom is much the lighter. The layer is held still too, so the stretch of a heavy atom's bond to one of its light atoms can be several times too low. The layer's copies are spectators, and whatever the equation names is added to them. Every structure has that same count, which stay whole on the slab but are arranged anew, and its energy is taken against the layer alone, as its own search arranged it, which needn't be the lowest way. What is added can squeeze the spectators into the rest of a small cell, which can cost more than on a wide face at this coverage. Only a metal atom that is added, bare or in a complex, may bond to spectators, and not if one of its ligands is their like. Any other bond to one counts as another species, and so as another step. Whether such a layer would form, or last at a process's temperature, isn't tested here. Each reactant and product is at its lowest found, in a cell of its own with the whole layer. But MoO2Cl2* was sought by landing the free molecule, so a lower form may lie behind a barrier. A path may pass through such a form, and the values still count from the given one.", "the_layer_alone_in_rev-vdW-DF2": {"copies_by_their_bonds": {"O to 3 Mo": 7}}, "search": "The learned potential PET-MAD began 18 scans and 40 guesses with the bonds half made, tried tops in 64 further arrangements of the spectators, and refined the lowest. DFT tried 2 of its lowest paths, and a lower one may exist. Moves between sites, of the spectators too, are taken to be faster than the step.", "known_errors": ["Against 15 barriers of small molecules on Ru, Rh, Ir and NiAl, derived from measurements (three are those of functionals that match molecular beams, one of them RPBE), the mean absolute error was 0.41 eV (46% of the mean size) in rev-vdW-DF2, 0.50 (55%) in r²SCAN+rVV10, 0.35 (39%) in optB88-vdW and 0.16 (18%) in RPBE. On average rev-vdW-DF2 put the 7 from the gas 0.56 eV (77%) too low, the 5 splittings on the surface 0.29 eV (31%) too low and the 3 recombinations 0.28 eV (22%) too high. In rev-vdW-DF2, 29 differences between them of over 0.2 eV (0.87 on average) were 58% off, and 86% had the right sign. So rev-vdW-DF2 missed our pass mark (0.2 eV and 25%, with differences under 50% off and 85% right in sign). RPBE met it. Trends between faces are barely tested. No measured case had a halogen, a precursor or a large ligand, or was on Mo or a silicide.", "In all 26 whole reactions that were checked against tabulated enthalpies (of metal halides, carbonyls and RuO₄), all four methods put the way from the gaseous precursor to the film too far uphill, by a mean 1.6 to 1.9 eV a molecule (47% to 57% of the mean size). Their spread doesn't show this error, and how it's shared among the steps is unknown.", "That check is of clean faces. Among spectators only two values were checked, water's binding among O on Ru and CO's barrier to burning among O on Rh (with 0.44 of a layer, against the measured 0.5), and the mean absolute error was 0.18 eV (20% of the mean size) in rev-vdW-DF2, 0.33 (37%) in r²SCAN+rVV10, 0.18 (21%) in optB88-vdW and 0.27 (30%) in RPBE. These are too few for a pass.", "A lower arrangement may exist. A fragment that is no step's reactant has seldom had such a start.", "Of 161 random states and tops on covered faces, a search twice as long from another seed found one lower by over 0.1 eV for 29 (18%), by 1.12 eV at most, and only a higher one for 25. It found one for 1 of the 2 that had none.", "In 14 random cases with no spin in the narrower cells, VASP's r²SCAN+rVV10 gave the saddles' heights over their two ends within 0.008 eV of this program's on average (1.0% of their mean size), and 0.04 eV at worst."], "outcome": "On the lowest proposed path DFT found no saddle, and its products relaxed straight back to the reactants. The path may rise further, so the barrier is a lower bound for it. The top is no stationary point: DFT relaxed it with its reacting coordinates held where PET-MAD's path was highest, and with springs on any other bond within the adsorbate that was about to part.", "top_above_the_reactants_eV": {"covered": {"rev-vdW-DF2": 0.02, "r²SCAN+rVV10": 0.03, "optB88-vdW": 0.05, "RPBE": -0.12, "range": "0.17 eV, of values near zero (0.03 eV without RPBE)"}}, "top_above_the_free_molecule_eV": {"covered": {"rev-vdW-DF2": -3.86, "r²SCAN+rVV10": -4.39, "optB88-vdW": -3.78, "RPBE": -1.8, "range": "2.59 eV, 75% of their mean size (0.61 eV without RPBE)", "signs": "agree"}, "clean": {"rev-vdW-DF2": -4.68, "r²SCAN+rVV10": -5.19, "optB88-vdW": -4.69, "RPBE": -2.68}}, "entrance": "PET-MAD pressed the molecule through the layer onto the slab and lifted it off in several ways, and DFT relaxed only the highest point of the lowest one or two, with the height of its centre held and springs that keep its bonds from stretching far, which can raise it. A point whose layer then moved by over 0.8 Å is passed over, so the easiest way in may be lower. It lay 4.4 Å from the slab, and at -0.15 eV against the free molecule in rev-vdW-DF2. So no clear barrier over the gas was seen, but the potential may hide one further in.", "rates": {"about": "By transition-state theory, at kT/h over the highest in free energy of the top and the two sides, with no tunnelling, diffusion or count of equivalent paths. Where two fragments meet, a constant is per site, and is to be multiplied by both coverages. The adsorbate's atoms vibrate harmonically on a rigid slab, with imaginary modes and those under 50 cm⁻¹ raised to that, which understates the entropy of what is loosely bound. They leave out the layer's own vibrations and the entropy of its arrangements. The products apart have no energy here, so no rise to them is counted.", "°C": [200, 300, 400], "forward": {"rev-vdW-DF2_zero_point_change_to_the_top_eV": 0.0, "rev-vdW-DF2_prefactor_over_the_top_at_300_°C_per_s": "3.4e+12", "log10_rate_constant_per_s": {"rev-vdW-DF2": [12.3, 12.4, 12.4], "r²SCAN+rVV10": [12.1, 12.2, 12.2], "optB88-vdW": [11.9, 12.0, 12.1], "RPBE": [13.0, 13.1, 13.1], "range": [1.1, 1.1, 1.0], "range_without_RPBE": [0.4, 0.4, 0.3]}}, "from_the_gas": {"about": "Of an ideal gas that is trapped at every collision, and then either leaves or takes this step, on 15 sites a nm². It assumes a free way to where the path begins, which may be a ready hole in the layer, so the real chance may be orders of magnitude lower.", "collisions_per_site_and_s_at_10_Pa": [5700.0, 5200.0, 4800.0], "log10_chance_per_collision_if_the_way_in_is_free": {"rev-vdW-DF2": [0.0, 0.0, 0.0], "r²SCAN+rVV10": [0.0, 0.0, 0.0], "optB88-vdW": [0.0, 0.0, 0.0], "RPBE": [0.0, 0.0, 0.0], "range": [0.0, 0.0, 0.0], "range_without_RPBE": [0.0, 0.0, 0.0]}}}, "in_rev-vdW-DF2": {"apart": {"MoO2Cl2*": "Mo to 4 Mo; Cl to 2 Mo; Cl to 1 Mo; O to 3 Mo; O to 2 Mo"}, "along_the_path": {"before": {"eV_against_the_top_on_the_structures_mesh": -0.01, "parting_Mo1–Cl2_Å": 3.24, "bonded": "Mo to 4 Mo; Cl to 3 Mo; Cl to 1 Mo; O to 2 Mo; O to 1 Mo"}, "top": {"eV_against_the_top_on_the_structures_mesh": 0.0, "parting_Mo1–Cl2_Å": 3.02, "bonded": "Mo to 4 Mo; Cl to 3 Mo; Cl to 1 Mo; O to 2 Mo; O to 1 Mo"}}, "at_the_top": {"bonds_to_the_slab_Å": {"Mo1–Mo(s)": [2.62, 2.62, 2.79, 3.3], "Cl2–Mo(s)": [2.51, 2.67, 2.85], "Cl3–Mo(s)": [2.55], "O4–Mo(s)": [2.1, 2.17], "O5–Mo(s)": [2.02]}, "own_bonds_Å": {"Mo1–Cl3": 2.4, "Mo1–O4": 1.94, "Mo1–O5": 1.81}, "bader_charge_e": -1.79, "bader_charges_e": {"Mo1": 1.27, "Cl2": -0.55, "Cl3": -0.55, "O4": -1.05, "O5": -0.91}, "work_function_eV": {"the_layer_alone": 5.21, "with_it": 5.21}, "wavenumbers_cm-1": "47 83 90 114 159 173 202 217 228 305 322 378 419 544 732", "to_the_nearest_spectators_Å": ["Cl2–O(l) 3.06", "Cl2–O(l) 3.21", "O4–O(l) 3.44"], "structure_Å": "Mo1 0.00 0.00 2.01; Cl2 -1.28 -2.74 2.04; Cl3 1.89 -1.40 2.49; O4 -1.90 0.15 1.62; O5 0.68 1.68 2.07; Mo(s) 1.59 -1.06 -0.02; Mo(s) 0.77 1.56 0.05; Mo(s) -1.21 -1.07 -0.05; Mo(s) -2.16 1.52 0.05; Mo(s) -2.99 -3.70 -0.02; Mo(s) -0.32 -3.63 -0.11; O(l) 1.00 -4.56 1.10; O(l) -4.36 -2.75 1.16; O(l) -5.28 -0.19 1.11"}}, "notes": ["Where a top lies below the reactants or the products, the barrier is only the rise to the higher of those."], "doubts": ["Some of these results are doubtful; see the notes after them."], "notes_on_the_results": {"doubts": ["In rev-vdW-DF2 1 of 5 starts of MoO2Cl2* didn't stay as they were. The lowest of those became MoO2Cl* + Cl*, 0.19 eV above the given state, which may be short-lived.", "On PET-MAD 12 of 56 starts of MoO2Cl2* broke up, so it may split where it reaches the slab, as most of those starts put it in a ready hole in the layer. Its state is only the lowest that stayed whole.", "On PET-MAD 51 of 64 starts of MoO2Cl2* on the clean face broke up, so it may split as it lands. Its state is only the lowest that stayed whole."]}, "run_times": ["a search for a fragment's layers with the learned potential PET-MAD (89 atoms): 1,288 s on 16 vCPUs (AMD EPYC).", "anneals by molecular dynamics, and relaxations with a learned potential, and not DFT (71 atoms): 128 s on one shared H100.", "relaxations with a learned potential, and not DFT (71 atoms): 1 s on one shared H100.", "rev-vdW-DF2 relaxation of a slab in our DFT code, 5 runs (71 atoms): 40 to 54 s each on 16 vCPUs (AMD EPYC).", "rev-vdW-DF2 single point on a slab in our DFT code, with a search for lower electronic states, 3 runs (71 to 76 atoms): 17 to 227 s each on 16 vCPUs (AMD EPYC).", "a search for a fragment's poses with the learned potential PET-MAD (69 atoms): 303 s on 16 vCPUs (AMD EPYC).", "a search for a step's saddles with the learned potential PET-MAD, 3 runs (69 to 76 atoms): 402 to 1,079 s each on 16 vCPUs (AMD EPYC).", "a search for a fragment's poses among spectators with the learned potential PET-MAD (76 atoms): 320 s on 16 vCPUs (AMD EPYC).", "rev-vdW-DF2 search for a saddle and its ends in our DFT code, with the learned potential PET-MAD choosing the steps (76 atoms): 2,230 s on 16 vCPUs (AMD EPYC).", "r²SCAN+rVV10 single point on a slab in our DFT code, with a search for lower electronic states, 2 runs (71 to 76 atoms): 104 to 130 s each on 16 vCPUs (AMD EPYC).", "optB88-vdW single point on a slab in our DFT code, with a search for lower electronic states, 2 runs (71 to 76 atoms): 45 to 49 s each on 16 vCPUs (AMD EPYC).", "RPBE single point on a slab in our DFT code, with a search for lower electronic states, 2 runs (71 to 76 atoms): 34 to 50 s each on 16 vCPUs (AMD EPYC).", "rev-vdW-DF2 force constants of an adsorbate by finite differences in our DFT code (76 atoms): 358 s on 16 vCPUs (AMD EPYC)."]}